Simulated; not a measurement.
{"formula": "CsKPH", "space_group": "P3m1", "property": "orbital make-up of the electronic states", "method": {"name": "r²SCAN+rVV10, with Löwdin's projections of the states", "program": "our DFT code", "known_error": "In our tests on 61 crystals, our DFT code and VASP agreed within 0.05 eV on a centre and 1 point on a share nine times in ten, but another choice of orbitals often changes a share by 10 to 60% of itself, and typically moves a centre by 0.1 eV, or by 0.3 for an early metal's d and 0.7 for a metal's p."}, "notes": ["Our DFT code projects the states on free atoms' orbitals, made orthogonal by Löwdin's method, and our own script averages over energy, so counts and shares are approximate.", "A shell's centre is the mean energy of the middle 80% of its filled states, over all its element's atoms, and its marks are the means around their 10% and 90% points. Its count includes its share of the bonds, so a formally empty shell has one too.", "Energies are from the valence-band top, and states are counted down to −12 eV, or −17 for Cs 5p, K 3p and P 3p. A shell may have gaps between its marks, so its centre is a mean and needn't be a level. Weight in a distant band can pull a mark far out, and the centre too.", "The shares of the highest filled and the lowest empty state are means over any states that are degenerate with them. Those within 0.3 eV can differ, since a flatter band nearby can outweigh that state.", "The empty d shell of Cs isn't projected on, so the other atoms' shares take in part of that weight.", "These states are calculated without spin–orbit coupling, which would split Cs 5p.", "The remaining notes are on the crystal's structure and ground state.", "The gap in r²SCAN+rVV10 is typically 20 to 30% too narrow, by our tests."], "caution": "Some of these results are doubtful; see the notes after them.", "values": {"filled_shells": {"Cs 5p": {"electrons_per_atom": 6.0, "centre_eV": -9.33, "lower_mark_eV": -9.9, "upper_mark_eV": -8.8}, "K 3p": {"electrons_per_atom": 6.0, "centre_eV": -14.64, "lower_mark_eV": -14.8, "upper_mark_eV": -14.5}, "P 3p": {"electrons_per_atom": 4.5, "centre_eV": -0.91, "lower_mark_eV": -3.6, "upper_mark_eV": -0.2}, "H 1s": {"electrons_per_atom": 1.0, "centre_eV": -6.48, "lower_mark_eV": -10.0, "upper_mark_eV": -2.9}}, "shares_within_0.3_eV_of_the_valence_band_top_percent": {"P 3p": 91, "the rest": 9}, "shares_within_0.3_eV_of_the_conduction_band_bottom_percent": {"P 3p": 5, "H 1s": 1, "the rest": 95}, "shares_of_the_highest_filled_state_percent": {"P 3p": 92, "the rest": 8}, "shares_of_the_lowest_empty_state_percent": {"the rest": 100}}, "structure": {"cell": {"a": 5.492, "c": 4.545}, "sites": [["Cs", "1a", 0, 0, 0], ["K", "1b", "1/3", "2/3", 0.4196], ["P", "1c", "2/3", "1/3", 0.586], ["H", "1c", "2/3", "1/3", 0.9037]], "relaxed_in": "r²SCAN+rVV10", "starting_structure": "a calculated one from the Alexandria database"}, "ground_state": {"method": "r²SCAN+rVV10", "program": "our DFT code", "energy_above_hull_meV_per_atom": 40, "magnetic_order": "none"}, "notes_on_the_results": {"notes": ["The highest energy at which Cs 5p holds most of the states is −8.69 eV, and the next band begins 4.60 eV above that. The highest energy at which K 3p holds most of the states is −14.54 eV, and the next band begins 4.35 eV above that.", "The rest of the states lies in shells that aren't named, such as most elements' outer s, or in no orbital, as between the atoms. At the conduction-band bottom it is so large that the named shells are a poor description. Most metals' empty p shells aren't projected on, so their neighbours' counts and shares take in part of that weight."]}, "run_times": {"this_property": ["Our DFT code, r²SCAN+rVV10 single point with density of states (4 atoms, 6×6×6 k-mesh, 12×12×12 k-mesh for the density of states): 31 s on 4 vCPUs (Intel Xeon)."]}}